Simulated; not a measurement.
{"material": "GaN with Gd on 16.7% of the cation sites, as a (0001) film at +2% biaxial strain", "wanted": "its permittivity, stiffness and piezoelectric constants", "series": ["GaN with 8 X on cation sites, in a cell of 48 formula units, as a film at +2% strain: the element X changes", "GaN with n Gd on cation sites, in a cell of 48 formula units, as a film at +2% strain: the number n changes", "GaN with 8 Gd on cation sites, in a cell of 48 formula units, as a film: the strain changes"], "method": "Plane-wave PAW DFT in our DFT code, at 0 K, in a neutral periodic cell of 48 formula units, Ga40Gd8N48, with a smooth cutoff centred at 570 eV (510 in HSE06). Structures were searched with the learned potential PET-MAD, and relaxed on the forces of r²SCAN+rVV10. The cations are in one fixed quasi-random arrangement. The film is a bulk cell with no surfaces, whose plane is held at this strain from the same composition's stress-free wurtzite phase (positive is tensile). Its height is free. The 4f shell of Gd is held in the core. Values in r²SCAN, PBEsol and LDA are each relaxed again in that functional, on its own lattice. Gaps are between the last filled and the first empty level on four k-points that include Γ, after a search for lower electronic states, and HSE06's are on the r²SCAN+rVV10 structures. Optical permittivities and Born charges are by perturbation theory, on k-points that our DFT code refines. The ions' harmonic response, the stiffness and the Berry phases are by finite differences on a shifted 2×2×2 k-mesh.", "definitions": "Permittivities are relative and at fixed strain, stiffnesses are at fixed field, and piezoelectric constants are the proper ones. All are those of one domain, with no part from moving walls, hopping defects or a change of phase. Axis 3 is c, from a cation to the anion that it bonds along c, and the tensors are averaged about it. d33f = e33/C33 and e31f = e31 − e33·C13/C33 are a clamped film's, kt² = e33²/(e33² + ε₀·ε33·C33), and the sound speed is the longitudinal one at open circuit. Stiffnesses are the slopes of the stress in the strained state, and C13 is that of σ3. The effective polar frequency is that at which one vibration with all the Born charges' strength would give the ions' part of the permittivity. The shifts are means along axis 3, for a field or a strain along it, and linearity is tested only there. Coordinations are Hoppe's effective ones.", "known_errors": ["Mean errors of r²SCAN+rVV10 against measurements at room temperature, with marks that were set beforehand: undoped wurtzites' stiffness, 5% on 15 values (mark 10%); undoped wurtzites' piezoelectric constants, 17% on 6 values (mark 20%); undoped wurtzites' static permittivity, 8% on 5 values (mark 15%); d33 in wurtzite alloys other than AlScN, 57% on 4 values (mark 30%), which misses; their gain in d33, 37% on 6 changes with doping (mark 50%); wurtzites' optical permittivity, 12% on 11 values (mark 10%) and 37% on 5 changes with doping (mark 50%), which misses.", "For GaN alone, the sizes were off by these amounts: static permittivity +0 to +1% (2 values); stiffness −2 to +5% (5 values); optical permittivity +1% (1 value).", "Most alloys' measured values are films' or resonators', and laboratories differ by up to about half, so that error may not all be the method's. Strained films, GaN's piezoelectric constants and hosts other than AlN, GaN and ZnO weren't checked against measurements.", "Against denser k-meshes, in three alloys, the semilocal permittivities, stiffnesses and e33 moved by 0.2% at most, and the shears' e by under 2%.", "In 8 polar cells VASP, along our DFT code's patterns of shifts, differed on average by 12.6% in the ions' part of ε33, 1.2% in e33 and 0.3% in C33.", "In 12 nitride alloys, the standard deviation between two or three quasi-random arrangements was 0 to 8% in e33, 1 to 12% in d33f and 0 to 5% in ε33."], "phases": {"wurtzite": {"static_permittivity_33": {"r²SCAN+rVV10": 13.35, "r²SCAN": 13.44, "PBEsol": 14.23, "LDA": 13.73}, "static_permittivity_11": {"r²SCAN+rVV10": 11.43, "r²SCAN": 11.53, "PBEsol": 12.02, "LDA": 11.6}, "optical_permittivity_33": {"r²SCAN+rVV10": 6.01, "r²SCAN": 6.0, "PBEsol": 6.61, "LDA": 6.41}, "optical_permittivity_11": {"r²SCAN+rVV10": 6.03, "r²SCAN": 6.01, "PBEsol": 6.57, "LDA": 6.41}, "e33_C_per_m2": {"r²SCAN+rVV10": 1.58, "r²SCAN": 1.51, "PBEsol": 1.61, "LDA": 1.69}, "e31_C_per_m2": {"r²SCAN+rVV10": -0.42, "r²SCAN": -0.38, "PBEsol": -0.41, "LDA": -0.46}, "e15_C_per_m2": {"r²SCAN+rVV10": -0.23, "r²SCAN": -0.2, "PBEsol": -0.21, "LDA": -0.24}, "d33f_pm_per_V": {"r²SCAN+rVV10": 5.97, "r²SCAN": 5.77, "PBEsol": 6.56, "LDA": 6.42}, "e31f_C_per_m2": {"r²SCAN+rVV10": -1.03, "r²SCAN": -0.95, "PBEsol": -1.06, "LDA": -1.14}, "thickness_coupling_kt2_percent": {"r²SCAN+rVV10": 7.4, "r²SCAN": 6.8, "PBEsol": 7.8, "LDA": 8.2}, "C33_GPa": {"r²SCAN+rVV10": 264, "r²SCAN": 262, "PBEsol": 246, "LDA": 263}, "C11_GPa": {"r²SCAN+rVV10": 261, "r²SCAN": 258, "PBEsol": 248, "LDA": 265}, "C12_GPa": {"r²SCAN+rVV10": 111, "r²SCAN": 106, "PBEsol": 105, "LDA": 114}, "C13_GPa": {"r²SCAN+rVV10": 102, "r²SCAN": 99, "PBEsol": 98, "LDA": 106}, "C44_GPa": {"r²SCAN+rVV10": 80, "r²SCAN": 81, "PBEsol": 76, "LDA": 80}, "sound_speed_along_c_km_per_s": {"r²SCAN+rVV10": 6.65, "r²SCAN": 6.62, "PBEsol": 6.43, "LDA": 6.57}, "gap_eV": {"r²SCAN+rVV10": 1.99, "r²SCAN": 1.99, "PBEsol": 1.57, "LDA": 1.77, "HSE06": 2.81}, "lattice_constants_A": {"r²SCAN+rVV10": [3.356, 5.186], "r²SCAN": [3.364, 5.2], "PBEsol": [3.359, 5.187], "LDA": [3.328, 5.139]}, "what_explains_them_in_r²SCAN+rVV10": {"c_over_a": 1.545, "mean_u": 0.3885, "least_and_most_buckling_of_a_column_A": [0.21, 0.68], "volume_per_cation_site_A3": 25.29, "density_g_per_cm3": 6.456, "by_element": {"Ga": {"coordination": 4.0, "bond_A": 1.977, "bader_charge_e": 1.63, "born_charge_11_33_e": [2.72, 2.79], "shift_against_N_pm_per_MV_per_cm": 0.29, "shift_against_N_pm_per_percent_of_strain": 0.93}, "Gd": {"coordination": 4.1, "bond_A": 2.266, "bader_charge_e": 1.92, "born_charge_11_33_e": [3.16, 3.6], "shift_against_N_pm_per_MV_per_cm": 0.57, "shift_against_N_pm_per_percent_of_strain": 2.7}, "N": {"coordination": 3.7, "bond_A": 1.996, "bader_charge_e": -1.68, "born_charge_11_33_e": [-2.79, -2.92]}}, "mean_stress_in_the_plane_GPa": 6.2, "effective_polar_frequency_11_33_per_cm": [486, 437], "ions'_part_of_the_permittivity_33": {"linear": 7.33, "between fields of ±1 MV/cm": 7.34}, "with_the_ions_clamped": {"e33_C_per_m2": -0.79, "C33_GPa": 369}, "ions'_part_of_e33_C_per_m2": {"linear": 2.37, "between strains of ±0.5%": 2.37}}}}, "changes": {"from": "GaN with Gd on 16.7% of the cation sites, as a (0001) film at 0% biaxial strain", "the wurtzite phase's static permittivity along c": {"r²SCAN+rVV10": 0.71, "r²SCAN": 0.7, "PBEsol": 0.87, "LDA": 0.83, "methods_agree_on_the_sign": "yes"}, "the wurtzite phase's e33, in C/m²": {"r²SCAN+rVV10": 0.38, "r²SCAN": 0.37, "PBEsol": 0.41, "LDA": 0.42, "methods_agree_on_the_sign": "yes"}, "the wurtzite phase's d33 with its plane clamped, in pm/V": {"r²SCAN+rVV10": 1.8, "r²SCAN": 1.8, "PBEsol": 2.13, "LDA": 2.01, "methods_agree_on_the_sign": "yes"}, "the wurtzite phase's thickness coupling kt², in %": {"r²SCAN+rVV10": 3.1, "r²SCAN": 3.0, "PBEsol": 3.5, "LDA": 3.5, "methods_agree_on_the_sign": "yes"}, "the wurtzite phase's C33, in GPa": {"r²SCAN+rVV10": -25, "r²SCAN": -24, "PBEsol": -25, "LDA": -26, "methods_agree_on_the_sign": "yes"}}, "r²SCAN+rVV10_structure_of_the_wurtzite_phase": {"cell_A": [[10.068, 0.0, 0.0], [0.0, 11.625, 0.0], [0.0, 0.0, 10.371]], "fractional_positions": {"Ga": "0.0026 0.0008 0.0005; 0.1622 0.2467 0.9984; 0.9973 0.1618 0.2499; 0.1605 0.4074 0.2473; 0.9922 0.0001 0.5014; 0.1548 0.2502 0.5005; 0.9968 0.1667 0.7499; 0.1618 0.4095 0.7533; 0.0100 0.5050 0.9973; 0.1568 0.7564 0.0019; 0.0042 0.6755 0.2519; 0.1547 0.9244 0.2486; 0.9932 0.4988 0.5073; 0.1532 0.7577 0.5029; 0.9957 0.6684 0.7497; 0.1568 0.9223 0.7542; 0.3269 0.9994 0.0043; 0.4986 0.2517 0.0057; 0.3284 0.1749 0.2462; 0.5071 0.3998 0.2533; 0.5066 0.2425 0.4961; 0.3288 0.1578 0.7535; 0.3298 0.4890 0.0146; 0.4960 0.7534 0.9984; 0.5062 0.9267 0.2534; 0.5115 0.7545 0.5090; 0.4978 0.9193 0.7498; 0.8339 0.2508 0.9956; 0.6708 0.1591 0.2550; 0.6760 0.9969 0.5046; 0.8336 0.2500 0.5057; 0.6692 0.1647 0.7449; 0.8412 0.4203 0.7563; 0.6625 0.4986 0.9999; 0.8464 0.7509 0.9989; 0.8400 0.9205 0.2546; 0.6785 0.5007 0.5112; 0.8351 0.7493 0.5063; 0.6781 0.6735 0.7555; 0.8430 0.9142 0.7483", "Gd": "0.3313 0.0043 0.4861; 0.5069 0.4024 0.7443; 0.3253 0.6732 0.2347; 0.3273 0.4904 0.4768; 0.3273 0.6714 0.7480; 0.6684 0.0017 0.9875; 0.8445 0.4126 0.2427; 0.6696 0.6737 0.2438", "N": "0.9973 0.0049 0.1894; 0.1576 0.2461 0.1869; 0.9944 0.1630 0.4416; 0.1305 0.4038 0.4329; 0.9973 0.0056 0.6905; 0.1627 0.2448 0.6925; 0.9978 0.1653 0.9389; 0.1665 0.4114 0.9441; 0.0283 0.5185 0.1825; 0.1458 0.7707 0.1861; 0.9969 0.6634 0.4430; 0.1407 0.9130 0.4349; 0.0034 0.5008 0.6976; 0.1403 0.7653 0.6899; 0.0038 0.6656 0.9375; 0.1646 0.9199 0.9444; 0.3299 0.0062 0.2023; 0.5040 0.2384 0.1938; 0.3285 0.1962 0.4321; 0.5296 0.4044 0.4485; 0.3256 0.9948 0.7032; 0.4966 0.2156 0.6804; 0.3319 0.1663 0.9453; 0.4937 0.4162 0.9594; 0.3351 0.4720 0.2106; 0.4987 0.7777 0.1811; 0.3322 0.6887 0.4648; 0.5239 0.9112 0.4415; 0.3170 0.4864 0.6916; 0.5225 0.7602 0.6961; 0.3271 0.6601 0.9766; 0.4766 0.9098 0.9359; 0.6725 0.9992 0.2044; 0.8324 0.2274 0.1831; 0.6731 0.1612 0.4451; 0.8337 0.4151 0.4599; 0.6735 0.9981 0.7018; 0.8332 0.2527 0.6951; 0.6641 0.1918 0.9308; 0.8392 0.4201 0.9511; 0.6507 0.4891 0.1848; 0.8549 0.7636 0.1857; 0.6707 0.6639 0.4605; 0.8347 0.9133 0.4457; 0.6887 0.5121 0.7006; 0.8377 0.7525 0.6943; 0.6694 0.6695 0.9506; 0.8568 0.9074 0.9345"}}, "run_times": ["one phase's search with PET-MAD, and its r²SCAN+rVV10 relaxations in our DFT code (96 atoms): 172 s on 4 vCPUs (AMD EPYC).", "one phase's search with PET-MAD, and its r²SCAN+rVV10 relaxations in our DFT code (96 atoms): 136 s on 8 vCPUs (AMD EPYC).", "one phase's r²SCAN+rVV10 relaxations in our DFT code as a clamped film, with starts and steps from PET-MAD (96 atoms): 135 s on 8 vCPUs (AMD EPYC).", "r²SCAN+rVV10 relaxations and responses to fields and strains, for 1 phase, in our DFT code (96 atoms): 15,146 s on 16 vCPUs (Intel Xeon).", "the phases relaxed again in r²SCAN, in our DFT code, with steps from PET-MAD (96 atoms): 140 s on 8 vCPUs (Intel Xeon).", "r²SCAN relaxations and responses to fields and strains, for 1 phase, in our DFT code (96 atoms): 4,728 s on 16 vCPUs (Intel Xeon).", "the phases relaxed again in PBEsol, in our DFT code, with steps from PET-MAD (96 atoms): 89 s on 8 vCPUs (Intel Xeon).", "PBEsol relaxations and responses to fields and strains, for 1 phase, in our DFT code (96 atoms): 6,424 s on 16 vCPUs (Intel Xeon).", "the phases relaxed again in LDA, in our DFT code, with steps from PET-MAD (96 atoms): 76 s on 8 vCPUs (AMD EPYC).", "LDA relaxations and responses to fields and strains, for 1 phase, in our DFT code (96 atoms): 2,898 s on 16 vCPUs (Intel Xeon).", "HSE06 single points in our DFT code, with a search for lower electronic states (96 atoms): 599 s on 16 vCPUs (Intel Xeon)."]}